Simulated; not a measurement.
{"film": "amorphous In–Zn oxide (In:Zn = 1:2)", "defect": "an oxygen vacancy", "method": "Plane-wave PAW DFT in VASP 6.6.1, with the potentials In_d, Ga_d_GW, Zn, O and H, at 450 eV, in a periodic amorphous cell of about 72 metal atoms, made self-consistent at the one k-point (¼, ¼, ¼). Each run begins with a rough one in PBEsol, which in a charged cell gives a BRMIX warning, as it starts from neutral atoms. Every run is a single point at a structure that r²SCAN relaxed in our DFT code, in a cell that a learned potential had quenched. A defect's structure is a minimum from a search about one site. It needn't be the lowest there, nor its charge the stable one. The cell has one defect for about 100 O, and a uniform background cancels any charge. Its O are matched to the perfect film's by the least movement, which also names any vacant site, and a distance from the defect is from the nearest of that site and its H. The O K edge is the absorption of X-rays by one O's 1s electron, in the dipole approximation, as the mean of three polarisations. The cell is made self-consistent, without spin, with a whole 1s electron or half of one taken from that O and from the cell, in the meta-GGA r²SCAN or LAK. With that density held, the empty levels are found at four special k-points. A line's energy is its level, plus the cost in total energy of the whole hole in the same functional, plus one constant for each method, which puts crystalline ZnO's highest peak at 537.6 eV, the median of seven published spectra, which span 1.1 eV. Lines are Gaussians, 1 eV wide at half height, and there are no vibrations or excitations of a second electron. Everything is for 528 to 548 eV. The edge is where the cross-section first reaches 0.25 Mb, the mean energy is weighted by it, and a peak is a maximum that stands out by 3% of the highest. An initial-state shift is the depth of r²SCAN's 1s level with no hole, less the mean in the perfect cell. For that, the levels of the half of the atoms that lie furthest from the defect are aligned with the perfect cell's. The O is the hydroxyl's, or at a vacancy the one within 4 Å whose level the vacancy changes most, up or down. It's compared with the O at the same site of the perfect film. A film's spectrum would be the mean over all its O. The initial-state shifts aren't corrected for the charged defect's periodic images or background. In, Ga and Zn count as bonded to O within 2.65, 2.35 and 2.5 Å, and to H within 2.45, 2.2 and 2.25, and H to O within 1.3.", "film's_making": "The film is modelled by 7 cubic, periodic and stoichiometric cells of 156 atoms, with no surface and no hydrogen of their own. A learned potential cooled each from a melt, at 10 K/ps from 1,900 to 700 K, at no pressure. 1 more of this film's cells was dropped for beginning to crystallise. r²SCAN relaxed the cells to zero pressure, though a cube keeps a shear stress of about 1 GPa, and aged them: it put a vacancy (neutral, and +2) or a proton at each O, or a hydride beside each metal atom, relaxed, undid that and relaxed again, and kept any form that was over 0.04 eV lower with no O–O or metal–metal bond. A wider search can still find lower ones. A sputtered or ALD film isn't made so, and its structure may differ.", "known_errors": "At three sites in r²SCAN with a whole hole, a 3×3×3 mesh in place of the four k-points changed the cross-section by 1% on average, and moved the edge and peaks by at most 0.1 eV, though a faint peak can come or go. No larger cell was tried, and no second code has repeated a spectrum.", "lab_check": "Six measured peaks of crystalline β-Ga₂O₃, In₂O₃ and Mg(OH)₂ were compared with our nearest ones. On the scale that we had fixed beforehand, from the highest peaks of ZnO and MgO, r²SCAN's with a whole hole were 1.0 eV off on average, or 30% of the peaks' spacing, which misses our bar of 15%. That matched different peaks of MgO, so after seeing the spectra we set the scale here on ZnO alone. On it the miss is 0.5 eV (15%) with a whole hole in either functional, which is no fresh test. Half a hole does as well on the oxides, but gives no separate first peak in the hydroxide. The heights weren't checked, and we found no measured spectrum of a film like these or of a defect.", "series": "O K edges: oxygen vacancies in amorphous In–Zn oxide (In:Zn = 1:2)", "cell": {"name": "cell 7, site 140", "atoms_with_no_defect": "In24 Zn48 O84", "side_Å": 12.44, "film's_density_g/cm³": 6.17}, "charge": "+2", "metals_about_the_vacant_site_in_the_perfect_film": "In2Zn2", "atoms_within_4_Å_of_the_defect_or_described_below,_by_their_numbers_in_this_cell,_xyz_in_Å": "the vacant site: 0.00 0.00 0.00; O 99: 0.94 0.58 -1.97; In 6: 0.85 -1.13 1.88; O 73: -0.86 -1.96 1.03; Zn 66: 2.35 0.66 -0.64; Zn 44: 0.09 2.28 -1.50; O 124: 2.60 -0.50 0.84; In 21: -0.39 -0.89 -2.63; O 132: 1.34 2.50 0.10; Zn 49: -2.59 -1.37 0.22; O 126: -2.24 -1.19 -1.66; O 101: -0.33 0.21 3.03; Zn 60: -2.28 2.03 0.27; O 75: -2.84 0.35 1.11; O 112: -1.79 1.88 -1.74; Zn 33: -0.05 -3.23 -0.30; O 120: 0.73 -2.54 -1.93; O 129: -1.37 2.93 1.71; O 117: 1.52 -3.28 1.18; Zn 59: 2.48 2.48 1.67; Zn 56: -2.43 0.01 3.06; Zn 24: 3.13 -2.42 0.42; Zn 29: -3.15 0.28 -2.45", "about_this_form": ["The film doesn't go back once this defect is undone, so its changes include a lasting rearrangement."], "O": "atom 73", "is": "the most changed O within 4 Å", "neighbours_(and_how_many_O_each_metal_has)": "Zn at 1.98 Å (4 O), Zn at 1.99 Å (4 O), Zn at 2.00 Å (4 O), In at 2.08 Å (5 O)", "from_the_defect_Å": 2.38, "in_the_perfect_film": "Zn at 1.91 Å (4 O), Zn at 2.01 Å (5 O), Zn at 2.06 Å (4 O), In at 2.12 Å (6 O)", "moved_from_there_Å": 0.39, "initial-state_shift_in_r²SCAN_eV": 0.07, "of_which_the_change_from_the_perfect_film_eV": 0.66, "absorption_in_the_perfect_film": {"cross-section_in_Mb_at_every_0.5_eV_from_528_eV": {"r²SCAN, whole hole": "0.00 0.00 0.00 0.00 0.01 0.03 0.07 0.15 0.28 0.50 0.71 0.85 0.80 0.66 0.69 0.74 0.73 0.76 0.85 0.86 0.80 0.72 0.64 0.60 0.59 0.58 0.55 0.52 0.47 0.42 0.43 0.44 0.42 0.38 0.36 0.37 0.38 0.41 0.43 0.41 0.39", "r²SCAN, half a hole": "0.00 0.00 0.00 0.02 0.04 0.07 0.12 0.21 0.35 0.53 0.71 0.78 0.70 0.67 0.74 0.76 0.79 0.92 1.00 1.01 0.96 0.87 0.76 0.74 0.75 0.72 0.69 0.63 0.56 0.56 0.57 0.55 0.49 0.44 0.43 0.42 0.45 0.49 0.49 0.46 0.43", "LAK, whole hole": "0.00 0.00 0.00 0.00 0.01 0.04 0.08 0.17 0.31 0.52 0.72 0.82 0.74 0.63 0.69 0.74 0.71 0.75 0.83 0.81 0.76 0.68 0.62 0.58 0.56 0.56 0.53 0.49 0.45 0.40 0.41 0.43 0.40 0.36 0.35 0.36 0.37 0.40 0.42 0.40 0.38"}, "peaks_in_eV_(and_Mb)": {"r²SCAN, whole hole": "533.6 (0.86), 537.2 (0.87), 546.9 (0.43)", "r²SCAN, half a hole": "533.4 (0.78), 537.3 (1.01), 546.6 (0.50)", "LAK, whole hole": "533.5 (0.83), 535.5 (0.74), 537.1 (0.83), 543.4 (0.43), 546.9 (0.42)"}, "edge_eV": {"r²SCAN, whole hole": 531.9, "r²SCAN, half a hole": 531.69, "LAK, whole hole": 531.83}, "mean_energy_eV": {"r²SCAN, whole hole": 538.85, "r²SCAN, half a hole": 539.04, "LAK, whole hole": 538.8}}, "absorption_with_the_defect": {"cross-section_in_Mb_at_every_0.5_eV_from_528_eV": {"r²SCAN, whole hole": "0.00 0.00 0.00 0.00 0.01 0.05 0.12 0.23 0.35 0.52 0.69 0.76 0.82 0.81 0.71 0.71 0.80 0.73 0.69 0.75 0.75 0.73 0.72 0.67 0.59 0.53 0.48 0.43 0.45 0.43 0.39 0.41 0.43 0.42 0.43 0.41 0.38 0.43 0.49 0.51 0.46", "r²SCAN, half a hole": "0.00 0.00 0.00 0.01 0.03 0.09 0.18 0.28 0.40 0.56 0.66 0.75 0.83 0.78 0.72 0.86 0.91 0.84 0.87 0.88 0.83 0.83 0.85 0.84 0.78 0.68 0.58 0.58 0.56 0.49 0.50 0.52 0.51 0.51 0.47 0.43 0.47 0.55 0.60 0.57 0.48", "LAK, whole hole": "0.00 0.00 0.00 0.00 0.02 0.07 0.16 0.25 0.38 0.55 0.68 0.74 0.80 0.75 0.65 0.70 0.78 0.69 0.67 0.74 0.73 0.71 0.70 0.63 0.54 0.49 0.44 0.41 0.43 0.42 0.39 0.40 0.42 0.41 0.42 0.38 0.37 0.43 0.50 0.50 0.44"}, "peaks_in_eV_(and_Mb)": {"r²SCAN, whole hole": "534.2 (0.83), 536.0 (0.80), 537.7 (0.76), 543.9 (0.43), 547.3 (0.51)", "r²SCAN, half a hole": "534.1 (0.84), 535.8 (0.92), 537.3 (0.89), 539.1 (0.85), 543.4 (0.52), 547.1 (0.60)", "LAK, whole hole": "534.1 (0.80), 535.9 (0.78), 537.7 (0.74), 543.9 (0.42), 547.3 (0.51)"}, "edge_eV": {"r²SCAN, whole hole": 531.58, "r²SCAN, half a hole": 531.36, "LAK, whole hole": 531.48}, "mean_energy_eV": {"r²SCAN, whole hole": 538.89, "r²SCAN, half a hole": 539.05, "LAK, whole hole": 538.83}}, "change_from_the_perfect_film_eV": {"edge": {"r²SCAN, whole hole": -0.31, "r²SCAN, half a hole": -0.33, "LAK, whole hole": -0.35}, "mean energy": {"r²SCAN, whole hole": 0.04, "r²SCAN, half a hole": 0.01, "LAK, whole hole": 0.03}}, "run_times": ["r²SCAN ground state, with core levels and field gradients, in VASP, 2 runs (155 to 156 atoms): 590 to 759 s each on 16 vCPUs (AMD EPYC).", "r²SCAN single point with a core hole, and its absorption at that density, in VASP, 2 runs (155 to 156 atoms): 1,086 to 2,188 s each on 16 vCPUs (AMD EPYC).", "r²SCAN single point with half a core hole, and its absorption at that density, in VASP, 2 runs (155 to 156 atoms): 1,413 to 2,053 s each on 16 vCPUs (Intel Xeon).", "LAK single point with a core hole, and its absorption at that density, in VASP, 2 runs (155 to 156 atoms): 1,370 to 1,932 s each on 16 vCPUs (Intel Xeon).", "LAK ground state, with core levels and field gradients, in VASP, 2 runs (155 to 156 atoms): 501 to 974 s each on 16 vCPUs (AMD EPYC)."]}